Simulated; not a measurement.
{"material": "amorphous SiO₂/largely crystalline HfO₂ with an oxide layer of 50% In and 50% Li, at 3.6×10¹⁴ cations/cm²", "family": "thinner and thicker dipole layers between amorphous silica and largely crystalline hafnia", "design": {"dopant": "Li", "codopant": "In", "share": 50, "cations": 4}, "added_cations_1e14_per_cm2": {"In": 1.81, "Li": 1.81}, "method": "Learned potentials made this structure. NEP89 quenched the two films, and PET-MAD relaxed them, and then, with every mass set to 25 u, melted the middle of the stack at 5000 K, held it at 3200 K for 4.5 ps, cooled it to 1400 K in 9 ps and then to 100 K, and relaxed it. r²SCAN at 500 eV (PAW, Γ point, dipole correction) then relaxed it for up to 12 steps, towards 0.12 eV/Å. Atoms tagged 0 stayed where the potentials put them, and those tagged 2 moved as one body. The undoped stacks' and crystalline oxides' values were calculated beforehand in the DFT code, with the same PAW files. A threshold shift is the vacuum step of a blank, which is the same stack with a layer of HfO₂, less this stack's. The blank's layer has as many cations as this one. What HSE06 adds to the blank is taken from a blank with eight. No cell was tested for whether bonds still join the silica to the hafnia.", "check_against_measurements": "At this dose the method failed its check. With La, Al and Y, mean shifts from the blank were 0.165 V off, where predicting no shift gives 0.166, though the three came out in the measured order. From the stack with no layer, which wasn't the check's zero, they were 0.05 V off. The measured values were interpolated or scaled from other doses, and the other elements and quantities are unchecked at this one. No measured shift was compared for In. No measured shift was compared for Li.", "limits": "There is no silicon channel, gate metal or fixed charge, and the layer was put at the interface by hand. The potentials have no explicit long-range electrostatics. PET-MAD's energies favour large dipoles more than r²SCAN's do, so it probably exaggerates differences between layers. The slab's free faces can set its gap. The melt's height is fixed by an assumed volume for each oxide, which the added thickness mostly repeats.", "note": "This is one small glass. Its step scatters from glass to glass by 0.6 to 1.2 V, depending on the layer, so only the mean of many is a prediction. A state's shares are as the DFT code divides it among the atoms, and another division would give other shares.", "zero_of_the_shifts": "The blank only adds HfO₂ to HfO₂, which should shift nothing, yet its vacuum step lies 0.21 ± 0.05 V from that of the stack with no layer, for an unknown cause. So the zero of these shifts is unsure by about that much, and those from the blank were mostly more negative than the measured ones.", "threshold_shift_of_all_cells_V": {"mean": -0.477, "standard_error": 0.083, "cells": 128, "mean_from_the_stack_with_no_layer": -0.264}, "r2SCAN": {"vacuum_step_hafnia_less_silica_eV": 0.359, "slab_gap_eV": 3.536, "highest_filled_state_shares": {"O": 0.95, "Si": 0.0, "Hf": 0.04, "In": 0.0, "Li": 0.0}, "lowest_empty_state_shares": {"O": 0.54, "Si": 0.05, "Hf": 0.09, "In": 0.31, "Li": 0.01}, "threshold_shift_V": -2.675, "largest_force_left_eV_per_angstrom": 0.127, "dopants": {"In": {"effective_coordination_number": 5.34, "oxygen_bond_angstrom": 2.169, "share_of_its_oxygens_on_Si": 0.18, "share_of_its_oxygens_on_Hf": 0.91}, "Li": {"effective_coordination_number": 3.36, "oxygen_bond_angstrom": 2.01, "share_of_its_oxygens_on_Si": 0.86, "share_of_its_oxygens_on_Hf": 0.29}}, "Si_O_Si_bridges": 46, "oxygens_on_one_Si": 5, "O_O_bonds": 0}, "structure_from_the_learned_potentials": {"cell_angstrom": [10.5, 10.5, 28.0], "elements": "O O Si O Si O O O O O Si Si O O O O O O O Si O O Si O O O O O Si O O O O Si O Si O Si O O Si O O O Si O O O Si O Si Si Si Si Si O O O O O O O O O Si Si Si Si O Si O Si Hf O O O Hf Hf O O O O O O Hf Hf O O O O O O O O O O O O O O O Hf Hf O O Hf Hf O O Hf Hf O O O Hf O O Hf Hf Hf O Hf O O O O O Hf O O Hf Hf O Hf O O O O Hf Hf O O Hf Hf O In O O In Li O Li", "tags": "00010011011110000011101100110101000001010110010010111111110011111000000011221221212122212111122122222211211112222122112211212112221121111212111211111111", "positions_angstrom": [[3.497, 2.172, 6.534], [4.709, 10.22, 8.861], [0.591, 2.062, 8.896], [7.381, 2.574, 9.295], [2.102, 1.363, 6.544], [1.678, 7.81, 5.436], [0.724, 2.076, 10.481], [4.313, 5.404, 12.639], [9.574, 1.588, 8.552], [8.632, 0.744, 10.828], [7.046, 3.97, 9.934], [9.72, 5.056, 11.452], [5.77, 3.999, 10.944], [1.025, 2.388, 5.879], [9.637, 4.157, 6.627], [4.038, 8.484, 6.088], [7.383, 0.137, 8.503], [5.687, 0.768, 6.694], [4.629, 7.603, 11.26], [4.291, 4.514, 11.295], [10.439, 5.958, 10.282], [10.448, 8.305, 9.169], [4.624, 0.986, 9.84], [8.383, 4.461, 10.753], [1.365, 6.654, 7.817], [8.922, 6.267, 8.248], [8.459, 7.555, 10.803], [2.306, 7.739, 10.085], [2.509, 8.99, 6.194], [9.324, 10.418, 13.601], [2.26, 10.498, 5.669], [3.24, 0.95, 10.693], [4.19, 7.248, 8.465], [8.236, 1.189, 9.371], [9.948, 6.637, 5.902], [6.011, 10.142, 7.835], [7.526, 5.428, 6.207], [3.778, 7.071, 10.006], [5.747, 3.474, 6.609], [5.891, 10.024, 13.396], [4.978, 2.168, 7.149], [9.268, 5.993, 12.698], [9.649, 2.409, 12.94], [4.911, 2.234, 8.792], [9.001, 5.64, 6.756], [6.662, 6.438, 12.287], [5.216, 6.1, 6.569], [1.629, 1.094, 8.093], [0.445, 2.502, 12.013], [0.963, 3.523, 8.256], [5.127, 6.811, 12.633], [9.452, 7.088, 9.582], [5.828, 0.898, 12.587], [3.139, 1.854, 12.052], [8.11, 7.124, 12.398], [3.226, 3.353, 11.453], [4.953, 7.511, 14.047], [1.702, 1.815, 12.796], [6.573, 4.87, 8.662], [2.074, 9.091, 7.747], [7.135, 1.734, 12.958], [5.761, 0.852, 10.967], [10.087, 10.315, 16.82], [4.385, 1.583, 13.041], [8.587, 1.346, 13.581], [6.244, 4.941, 7.055], [4.938, 7.596, 7.097], [1.471, 7.997, 8.742], [6.199, 8.6, 7.369], [1.042, 6.544, 6.218], [1.518, 5.007, 5.934], [0.704, 3.779, 6.654], [8.037, 6.23, 17.244], [2.706, 5.042, 16.872], [6.318, 6.496, 20.748], [9.818, 3.973, 20.559], [6.148, 8.872, 14.953], [8.068, 5.38, 21.041], [8.064, 9.26, 22.494], [6.388, 7.44, 16.583], [6.318, 3.971, 20.557], [8.408, 1.882, 15.111], [2.818, 6.495, 20.75], [9.785, 5.057, 16.828], [4.567, 5.381, 21.04], [1.066, 0.133, 21.026], [8.071, 6.821, 22.561], [8.063, 10.368, 18.755], [9.817, 1.252, 20.74], [8.134, 2.626, 18.529], [8.148, 5.137, 18.909], [8.057, 7.816, 18.511], [1.119, 2.62, 18.847], [4.565, 9.261, 22.498], [4.568, 6.82, 22.564], [8.01, 8.015, 13.768], [6.315, 9.224, 20.545], [4.566, 4.007, 22.51], [9.818, 6.498, 20.739], [4.565, 1.565, 22.555], [9.818, 9.227, 20.543], [6.318, 7.97, 22.131], [4.392, 1.054, 17.237], [4.673, 7.864, 18.595], [2.818, 9.221, 20.544], [8.231, 1.18, 16.987], [9.865, 3.736, 18.467], [1.036, 5.165, 18.868], [2.657, 10.311, 17.01], [1.066, 5.381, 21.039], [9.818, 7.968, 22.126], [1.068, 4.007, 22.511], [1.067, 1.564, 22.557], [2.77, 2.296, 16.872], [2.818, 7.97, 22.131], [2.817, 1.248, 20.739], [10.051, 2.364, 16.913], [2.86, 8.878, 18.395], [9.818, 2.714, 22.139], [6.317, 2.714, 22.137], [5.198, 9.778, 16.473], [9.781, 9.006, 18.417], [8.066, 4.007, 22.513], [4.515, 2.544, 18.678], [2.816, 3.971, 20.555], [4.568, 5.03, 18.882], [6.429, 4.914, 16.944], [4.566, 0.132, 21.025], [1.063, 6.82, 22.561], [6.317, 1.248, 20.743], [6.297, 8.999, 18.214], [1.137, 1.159, 17.432], [8.067, 1.565, 22.559], [1.106, 6.362, 17.231], [0.986, 7.843, 18.609], [7.65, 9.765, 16.135], [9.834, 7.596, 16.532], [1.066, 9.26, 22.497], [2.852, 3.745, 18.431], [8.067, 0.134, 21.025], [0.982, 10.356, 18.962], [6.272, 1.853, 17.017], [6.283, 3.557, 18.443], [2.817, 2.714, 22.135], [3.577, 5.442, 10.131], [4.55, 6.274, 17.136], [2.75, 7.522, 16.84], [4.607, 10.374, 18.875], [9.375, 9.094, 15.102], [9.599, 3.354, 15.36], [0.473, 4.14, 11.877], [1.581, 5.006, 9.574]]}, "structure_after_r2SCAN": {"cell_angstrom": [10.5, 10.5, 28.0], "elements": "O O Si O Si O O O O O Si Si O O O O O O O Si O O Si O O O O O Si O O O O Si O Si O Si O O Si O O O Si O O O Si O Si Si Si Si Si O O O O O O O O O Si Si Si Si O Si O Si Hf O O O Hf Hf O O O O O O Hf Hf O O O O O O O O O O O O O O O Hf Hf O O Hf Hf O O Hf Hf O O O Hf O O Hf Hf Hf O Hf O O O O O Hf O O Hf Hf O Hf O O O O Hf Hf O O Hf Hf O In O O In Li O Li", "tags": "00010011011110000011101100110101000001010110010010111111110011111000000011221221212122212111122122222211211112222122112211212112221121111212111211111111", "positions_angstrom": [[3.497, 2.172, 6.534], [4.709, 10.22, 8.861], [0.591, 2.062, 8.896], [7.392, 2.562, 9.222], [2.102, 1.363, 6.544], [1.678, 7.81, 5.436], [0.85, 2.021, 10.45], [4.345, 5.356, 12.607], [9.574, 1.588, 8.552], [8.607, 0.859, 10.893], [7.102, 3.955, 9.899], [9.806, 5.015, 11.367], [5.864, 4.005, 10.934], [1.025, 2.388, 5.879], [9.637, 4.157, 6.627], [4.038, 8.484, 6.088], [7.383, 0.137, 8.503], [5.687, 0.768, 6.694], [4.67, 7.554, 11.222], [4.37, 4.481, 11.263], [10.493, 5.963, 10.224], [10.448, 8.305, 9.169], [4.596, 0.989, 9.819], [8.505, 4.384, 10.63], [1.365, 6.654, 7.817], [8.922, 6.267, 8.248], [8.454, 7.5, 10.733], [2.313, 7.708, 10.078], [2.509, 8.99, 6.194], [9.636, 10.168, 12.789], [2.26, 10.498, 5.669], [3.266, 0.853, 10.744], [4.19, 7.248, 8.465], [8.236, 1.189, 9.371], [9.948, 6.637, 5.902], [6.011, 10.142, 7.835], [7.526, 5.428, 6.207], [3.784, 7.035, 9.999], [5.747, 3.474, 6.609], [6.084, 9.896, 12.983], [4.978, 2.168, 7.149], [9.294, 5.894, 12.612], [9.731, 2.438, 12.629], [4.911, 2.234, 8.792], [9.001, 5.64, 6.756], [6.698, 6.352, 12.23], [5.216, 6.1, 6.569], [1.629, 1.094, 8.093], [0.647, 2.571, 11.939], [0.963, 3.523, 8.256], [5.172, 6.754, 12.591], [9.478, 7.071, 9.552], [5.927, 0.879, 12.459], [3.261, 1.796, 12.084], [8.147, 7.038, 12.306], [3.377, 3.255, 11.391], [5.013, 7.472, 13.984], [1.82, 1.877, 12.822], [6.573, 4.87, 8.662], [2.074, 9.091, 7.747], [7.21, 1.757, 12.757], [5.799, 0.954, 10.848], [10.369, 10.355, 16.298], [4.499, 1.492, 13.057], [8.744, 1.059, 12.725], [6.244, 4.941, 7.055], [4.938, 7.596, 7.097], [1.471, 7.997, 8.742], [6.199, 8.6, 7.369], [1.042, 6.544, 6.218], [1.518, 5.007, 5.934], [0.704, 3.779, 6.654], [8.299, 6.292, 16.728], [2.927, 5.138, 16.31], [6.566, 6.551, 20.19], [10.066, 4.028, 20.0], [6.382, 8.86, 14.651], [8.316, 5.436, 20.482], [8.312, 9.315, 21.936], [6.578, 7.454, 16.206], [6.566, 4.027, 19.998], [8.744, 1.237, 14.481], [3.066, 6.55, 20.192], [10.042, 5.168, 16.342], [4.815, 5.437, 20.482], [1.314, 0.188, 20.468], [8.319, 6.876, 22.002], [8.318, 10.437, 18.248], [10.065, 1.308, 20.182], [8.378, 2.664, 17.973], [8.363, 5.163, 18.363], [8.315, 7.845, 18.049], [1.341, 2.686, 18.245], [4.813, 9.316, 21.94], [4.816, 6.875, 22.005], [8.127, 7.995, 13.592], [6.563, 9.279, 19.987], [4.814, 4.062, 21.951], [10.066, 6.554, 20.18], [4.814, 1.62, 21.997], [10.066, 9.282, 19.985], [6.566, 8.026, 21.573], [4.644, 1.16, 16.714], [4.863, 7.952, 18.086], [3.066, 9.277, 19.986], [8.437, 1.17, 16.46], [10.093, 3.786, 17.887], [1.299, 5.215, 18.318], [2.921, 10.418, 16.456], [1.314, 5.436, 20.481], [10.066, 8.024, 21.567], [1.316, 4.062, 21.953], [1.315, 1.62, 21.999], [3.022, 2.397, 16.307], [3.066, 8.025, 21.573], [3.065, 1.303, 20.181], [10.227, 2.417, 16.284], [3.072, 8.978, 17.849], [10.066, 2.77, 21.58], [6.565, 2.769, 21.578], [5.448, 9.875, 16.014], [10.013, 9.046, 17.879], [8.314, 4.062, 21.955], [4.777, 2.642, 18.116], [3.064, 4.027, 19.997], [4.824, 5.115, 18.296], [6.767, 4.934, 16.338], [4.814, 0.187, 20.466], [1.311, 6.875, 22.002], [6.565, 1.303, 20.184], [6.537, 9.028, 17.791], [1.378, 1.24, 16.849], [8.315, 1.62, 22.001], [1.315, 6.453, 16.704], [1.214, 7.904, 18.102], [7.899, 9.645, 15.839], [10.075, 7.693, 16.026], [1.314, 9.315, 21.939], [3.089, 3.832, 17.858], [8.315, 0.19, 20.467], [1.249, 10.433, 18.393], [6.529, 1.941, 16.398], [6.562, 3.644, 17.862], [3.065, 2.769, 21.576], [3.613, 5.397, 10.108], [4.73, 6.379, 16.574], [2.95, 7.635, 16.307], [4.854, 10.472, 18.348], [9.628, 9.281, 14.613], [9.663, 2.896, 14.559], [0.666, 4.196, 11.735], [1.634, 4.948, 9.694]]}, "run_times": ["melt and quench of 2 cells with the learned potential PET-MAD, 64 runs (152 atoms): 3,425 to 6,943 s each on 4 vCPUs (AMD EPYC, Intel Xeon).", "r²SCAN relaxation, 128 runs (152 atoms): 103 to 882 s each on 16 vCPUs (AMD EPYC, Intel Xeon).", "HSE06 single point, 4 runs (152 atoms): 341 to 690 s each on 16 vCPUs (AMD EPYC, Intel Xeon)."]}